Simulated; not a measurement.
{"formula": "Nb2Te3O11", "space_group": "P2_12_12", "property": "refractive index and optical absorption", "method": {"name": "r²SCAN by independent particles, moved to HSE06's gap, without excitons, local fields, phonons or spin–orbit coupling", "program": "dft", "known_error": "In our tests on 54 crystals with direct gaps over 1.2 eV, it missed the refractive index measured below the gap by 3% on average, while Abbe numbers were about a quarter too high, and absorption near the edge was often only half the measured."}, "notes": ["If p, d or f levels of Te form a band edge, spin–orbit coupling mixes them, which can brighten a weak or forbidden transition, though not one that parity forbids, and can shrink the spread between polarisations.", "The onsets share the error of HSE06's gap. In our tests on 25 oxides of early transition metals to which it gave 2 to 4 eV, HSE06 missed the measured gap, mostly an edge of absorption, by 0.4 eV on average, and was usually too wide.", "Coordinates of k are in the reciprocal axes of the conventional cell.", "The remaining notes are on the crystal's structure and ground state.", "In a wide-gap oxide of Ti, V, Nb, Ta, Mo or W, the gap in r²SCAN is typically 0 to 15% below the measured edge of absorption, by our tests."], "caution": "Some of these results are doubtful; see the notes after them.", "values": {"refractive_index_at_long_wavelengths": 2.09, "electronic_permittivity": 4.37, "refractive_index_at_589_nm": 2.16, "refractive_index_at_589_nm_by_polarisation": {"along a": 2.13, "along b": 2.22, "along c": 2.13}, "birefringence_at_long_wavelengths": 0.077, "birefringence_at_589_nm": 0.088, "abbe_number": 23, "onset_of_direct_absorption_at_1_per_μm_eV": 4.44, "onset_above_band_gap_eV": 0.57, "onset_of_direct_absorption_at_10_per_μm_eV": 4.85, "direct_absorption_at_589_nm_per_μm": 0, "efficiency_of_an_ideal_solar_cell_0.5_μm_thick_by_direct_absorption_percent": 0.1}, "structure": {"cell": {"a": 7.8, "b": 15.764, "c": 4.028}, "sites": [["Nb", "4c", 0.1284, 0.3983, 0.2523], ["Te", "2a", 0, 0, 0.1372], ["Te", "4c", 0.1902, 0.2032, 0.8587], ["O", "2b", 0, 0.5, 0.1959], ["O", "4c", 0.0819, 0.6722, 0.2114], ["O", "4c", 0.1366, 0.1148, 0.1597], ["O", "4c", 0.1461, 0.9563, 0.8063], ["O", "4c", 0.1485, 0.3933, 0.697], ["O", "4c", 0.2486, 0.782, 0.8123]], "relaxed_in": "r²SCAN", "starting_structure": "a measured one from the Crystallography Open Database"}, "ground_state": {"method": "r²SCAN", "program": "dft", "energy_above_hull_meV_per_atom": 0, "magnetic_order": "none"}, "notes_on_the_results": {"notes": ["Every transition is moved up by 0.85 eV, which makes the least direct gap 3.88 eV, as in HSE06. That is also its band gap.", "The transition across r²SCAN's least direct gap, at the zone-boundary point k = (0.5, 0.5, 0.5), is weak: its Kane energy 2|p|²/m is 0.09 eV, as a mean over polarisations (0.08 along a, 0.19 along b and 0.00 along c). Several states lie at each end, and the Kane energy is summed over those at one end. The first transition at that point whose mean Kane energy is 1 eV or more lies 1.30 eV higher.", "Direct absorption that is under 1 per μm, but can still matter in a thick piece, begins at the least direct gap of 3.88 eV.", "Some polarisation reaches 1 per μm at 3.92 eV, but from 4.21 to 4.43 eV none does, and only at 4.46 eV do they all. By axis, it is first reached at 4.06 eV along a, 3.92 eV along b and 4.44 eV along c. In between, the strongest absorption falls back to 0.92 per μm, at 4.31 eV.", "Up to 11 eV, the mean ε₂, smoothed, has a peak of 7.7 at 6.2 eV.", "A weaker band lies below the main absorption, and the onset at 1 per μm may be either's."]}, "run_times": {"this_property": ["HSE06 single point with band energies (32 atoms, 18 k-points, bands at 2 k-points): 65 s on 16 vCPUs (Intel Xeon).", "r²SCAN single point with independent-particle optics, 2 runs (32 atoms, 36 k-points): 99 s (1 k-point for the optics, 72 empty bands) and 19 min (123 empty bands) on 4 vCPUs (AMD EPYC).", "Together these used 99 vCPU-minutes."]}}